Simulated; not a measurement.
{"formula": "Ce3AgGeS7", "space_group": "P6_3", "property": "effective masses", "method": {"name": "r²SCAN without spin–orbit coupling or phonons, as the bare bands' conductivity masses, averaged over each edge's carriers at 300 K", "program": "The DFT code and BoltzTraP2 26.3.1"}, "notes": ["A carrier's mass is the harmonic mean over directions.", "The distance to the next band is the least at one k-point, among the states within 0.1 eV of the edge.", "A density-of-states mass is that of one band with both spins which would hold as many carriers.", "Spin–orbit coupling splits a degenerate valence top, and can make the holes' density-of-states mass lighter.", "The moments are held in their order, which a real crystal may have lost at 300 K. Another order, even of nearly the same energy, can halve or double a heavy mass.", "Values are capped at 50 mₑ. A heavier mass is only rough, and the interpolation's noise can make it far too light.", "Coordinates of k are in the reciprocal axes of the conventional cell.", "The remaining notes are on the crystal's structure and ground state.", "r²SCAN leaves the 4f electron of trivalent Ce at the Fermi level, which can make an insulator a metal. A partly filled 4f shell has several states in r²SCAN, and a calculation can end in one that is up to 0.1 eV per atom above the lowest.", "r²SCAN can choose the wrong magnetic order, or give one to a crystal that really has none."], "caution": "Some of these results are doubtful; see the notes after them.", "structure": {"cell": {"a": 10.391, "c": 5.852}, "sites": [["Ag", "2a", 0, 0, 0], ["Ce", "6c", 0.1265, 0.3595, 0.4456], ["Ge", "2b", "1/3", "2/3", 0.8602], ["S", "2b", "1/3", "2/3", 0.2341], ["S", "6c", 0.0935, 0.2665, 0.9643], ["S", "6c", 0.1089, 0.587, 0.7086]], "relaxed_in": "r²SCAN", "starting_structure": "a calculated one from the Materials Project"}, "values": {"electron_mass_mₑ": 36, "electron_masses_by_direction_mₑ": {"in the ab plane": "over 50", "along c": 18}, "electron_density_of_states_mass_mₑ": 13, "effective_density_of_conduction_states_at_300_K_per_cm3": 1.1e+21, "conduction_bottom_at": "K", "distance_to_the_next_conduction_band_of_its_spin_eV": 0.0, "distance_to_the_conduction_bottom_of_the_other_spin_eV": 0.36, "hole_mass_mₑ": "over 50", "hole_masses_by_direction_mₑ": {"in the ab plane": "over 50", "along c": "over 50"}, "hole_density_of_states_mass_mₑ": 27, "effective_density_of_valence_states_at_300_K_per_cm3": 3.6e+21, "valence_top_at": "Γ", "distance_to_the_next_valence_band_of_its_spin_eV": 0.0, "distance_to_the_valence_top_of_the_other_spin_eV": 1.08}, "ground_state": {"method": "r²SCAN", "program": "dft", "energy_above_hull_meV_per_atom": 0, "magnetic_order": "ferromagnetic", "kind_of_order_is_decided_in_this_method": false}, "notes_on_the_results": {"notes": ["Electrons, whose edge lies at K: 73 mₑ in the ab plane and 18.3 along c, with a harmonic mean of 36.5. Their density-of-states mass, that of one band with both spins which would hold as many carriers as all their valleys do, is 12.7 mₑ. At the edge's own wavevector, the next band of its spin lies 0.05 eV higher. Among the states within 0.1 eV of the edge, that vertical distance falls to zero. The other spin's edge lies about 0.36 eV higher.", "The valence band comes within 0.02 eV of its top at K too.", "Holes, whose edge lies at Γ: 620 mₑ in the ab plane and 140 along c, with a harmonic mean of 290. Their band comes within 0.02 eV of that edge at K, where the gap counts as direct. Their density-of-states mass, that of one band with both spins which would hold as many carriers as all their valleys do, is 27.3 mₑ. Two bands of one spin meet at the edge. The other spin's edge lies about 1.08 eV lower.", "HSE06 puts the valence top near k = (0, 0, 0.25), so the holes' masses may differ from these.", "The gap of these bands, 0.86 eV, is well under HSE06's, 2.75, so their edges may be other states than the real ones, or have other shapes.", "The conduction band may be cerium's 4f, which r²SCAN misplaces.", "The interpolation failed our checks on a uniform k-mesh of 112 points, so these masses are from one of 360, with any finer points near the band edges.", "The remaining notes are on the crystal's structure and ground state.", "The magnetic order is undecided, since the lowest states are too close to rank with confidence.", "Beside the open 4f shell of trivalent Ce, the gap in r²SCAN usually opens at the 4f levels, and one of this size was typically a third of HSE06's in our tests."], "on_the_method": {"known_error": "We have no test on magnets or on bands as narrow as its electrons' and holes', whose masses depend strongly on the functional, and whose real carriers often hop as small polarons."}}, "run_times": {"this_property": ["r²SCAN single point with band energies, 11 runs (24 atoms, 112 k-points, spin-polarised): from 11 min (bands at 1 k-point) to 20 min (bands at 320 k-points) on 16 vCPUs (AMD EPYC), summing to 2.8 h.", "BoltzTraP2, band interpolation and Boltzmann transport, 2 runs (24 atoms, 26 bands): 5 s (47 irreducible k-points) and 8 s (290 irreducible k-points) on 4 vCPUs (Intel Xeon).", "Together these used 45 vCPU-hours."]}}